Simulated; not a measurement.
{"formula": "Ba2TiGe2O8", "space_group": "P4bm", "property": "point defect", "of": {"defect": "Ge vacancy"}, "method": {"name": "r²SCAN supercell at one k-point, searched from several starting structures in PBEsol, corrected for its size, and set against HSE06's band edges", "program": "VASP 6.6.1, with our DFT code for the band edges and the permittivity, and pydefect 0.10.1 for the correction", "known_error": "This sort of defect wasn't checked systematically, but donors' levels deeper than 0.1 eV were 0.4 eV from measured ones on average, and anion vacancies' 0.6 eV; formation energies were 0.5 eV off for Schottky and Frenkel pairs, nearly all in halides, and a like calculation of neutral oxygen vacancies was 0.8 eV off."}, "notes": ["Charges from +2 to −4 were calculated, in a supercell of 52 atoms whose images lie 10.3 Å apart. There, at one mean-value k-point, away from Γ, VASP relaxed 19 defect structures with PBEsol, and then, with r²SCAN, the best at each charge that the defect held. A relaxation stops, often at its first step in the second functional, once it is predicted to gain under 4 meV more in the first or 8 meV in the second, and that gain is counted. One that runs out of steps may have up to 50 meV left. The size correction (after Kumagai and Oba) uses a static permittivity of 8 to 28 by axis.", "Only the nearest neighbours are listed, so longer bonds may be left out.", "The remaining notes are on the crystal's structure and ground state.", "A measured crystal that otherwise matches it is reported with a distortion to a lower symmetry, which the calculated one lacks.", "In a wide-gap oxide of Ti, V, Nb, Ta, Mo or W, the gap in r²SCAN is typically 0 to 15% below the measured edge of absorption, by our tests."], "caution": "Some of these results are doubtful; see the notes after them.", "structure": {"cell": {"a": 8.762, "c": 5.365}, "sites": [["Ba", "4c", 0.172, 0.672, 0], ["Ti", "2a", 0, 0, 0.4425], ["Ge", "4c", 0.3681, 0.8681, 0.4784], ["O", "2a", 0, 0, 0.7568], ["O", "2b", 0.5, 0, 0.3414], ["O", "4c", 0.3729, 0.8729, 0.7972], ["O", "8d", 0.0806, 0.1985, 0.3296]], "relaxed_in": "r²SCAN", "starting_structure": "a measured one from the Crystallography Open Database"}, "values": {"stable_charges": null, "transition_levels": null, "formation_energy_with_fermi_level_at_valence_band_top_eV": null, "formation_energy_with_fermi_level_in_mid_gap_eV": null}, "ground_state": {"method": "r²SCAN", "program": "our DFT code", "energy_above_hull_meV_per_atom": 9, "magnetic_order": "none"}, "notes_on_the_results": {"notes": ["The band edges are HSE06's, by our DFT code, 5.6 eV apart. Aligned by the mean electrostatic potential, HSE06's valence-band top lies 0.79 eV below r²SCAN's, and its conduction-band bottom 0.35 eV above r²SCAN's, whose gap is 4.47 eV with the supercell's settings. Unless it is said below, a deep level stays put while those edges move, so its depth changes by that edge's shift.", "The defect's levels aren't settled, since at a charge of +1, 0, −2 and −4 the whole cell rearranged. Started from the same rearrangement, the perfect supercell falls by 0.45 eV in PBEsol, so at the search's rough settings the crystal itself isn't stable.", "The study goes on without counting those runs of the defect, so none of the numbers below is settled. That leaves no calculated state at a charge of +1, 0, −2 and −4, though one there may be stable. It may lie far lower, so any formation energy below may be far too high, and any charge beyond those that were calculated is a guess. Started from the distortion around one of the defect's states, the perfect supercell falls by 0.45 eV in PBEsol, and each state's energy may hold a gain of that kind. As the Fermi level rises through the gap, the defect's charge goes from +2 to +1, then 0. (+2/+1) isn't settled: at a charge of +1, a state that holds its electron may be missing. (+1/0) isn't settled: at a charge of +1, a state that holds its electron may be missing. It isn't known whether the defect can turn negative.", "At a charge of +2, one O atom nearby moves 1.9 Å, into the empty site, and then has 2 O at 1.31 to 1.37 Å.", "Formation energy, not settled: 6.70 eV with the Fermi level in mid-gap (1.10 eV at the valence-band top and 12.11 eV or less at the conduction-band bottom), under the conditions of growth that favour the defect most, with a chemical potential, counted from the element at 0 K, of −3.42 eV for Ge, in equilibrium with O₂ gas at 1000 K and 1 bar, solid BaGe₄O₉ from the Materials Project and solid BaGeO₃ from OQMD. Under the conditions that favour it least, it costs 3.42 eV more. These energies put the crystal 9 meV per atom above its competing phases of other formulas, which is within the functional's error, so it is taken as level with them, which narrows the chemical potentials' range or fixes them.", "At a charge of +2, +1, 0, −2 and −4 at least one starting structure didn't settle, or rearranged the whole cell, and is left out. It didn't settle on every site, so a lower one may have been missed. At a charge of −2 or above, the vacancy's holes can bond the anions around it in many ways. So further starting structures brought those anions together, or moved one towards the empty site. The most promising new structures, if any, were also relaxed in r²SCAN, and count where it finds them clearly lower. A still lower one isn't ruled out. Not every starting structure settled in the search for a distortion that traps an electron at a charge of +2, so a lower state at a charge of +1 may have been missed.", "These further numbers aren't settled. States at a charge of +1, 0, −2 and −4 aren't counted, since the whole cell rearranged. If they are counted, then by r²SCAN's own states, at +2, +1, 0, −2 and −4, (+2/+1) lies 0.88 eV above the valence-band top, (+1/0) lies 2.20 eV above the valence-band top, (0/−2) lies 2.46 eV above the valence-band top and (−2/−4) lies 2.22 eV below the conduction-band bottom. A rearranged cell's energy may include the 0.45 eV that the perfect supercell gains too. The formation energy in mid-gap is then 3.49 eV, under the conditions of growth that favour the defect most. At a charge of +1 the search for a trapped electron found one that is bound by 4.90 eV, but its level reached the gap's other edge, where this method can't follow it. The distortion that traps the electron costs 0.45 eV, so that its light would peak at 0.25 eV.", "The remaining notes are on the crystal's structure and ground state.", "The crystal's relaxation began in space group Cmm2 with 26 atoms in the primitive cell, and ended within 0.03 Å of the higher symmetry of space group P4bm."]}, "run_times": {"this_property": ["Our DFT code, r²SCAN single point (26 atoms, 24 k-points): 22 s on 4 vCPUs (AMD EPYC).", "Our DFT code, r²SCAN single point (26 atoms, 90 k-points): 17 s on 16 vCPUs (AMD EPYC).", "Our DFT code, HSE06 single point with band energies (26 atoms, 16 k-points, bands at 5 k-points): 3.2 min on 16 vCPUs (AMD EPYC).", "Our DFT code, r²SCAN single point with band energies (26 atoms, 54 k-points, bands at 4 k-points): 34 s on 4 vCPUs (AMD EPYC).", "Our DFT code, r²SCAN DFPT Γ-point phonons, permittivity and Born charges with their ground state (26 atoms, 24 k-points): 15 min on 16 vCPUs (Intel Xeon).", "pydefect, finite-size charge corrections, 28 runs: 2 to 3 s each on 4 vCPUs, summing to 65 s.", "Its runs, timed or not, include those on the perfect crystal, and any on an element, but not those behind its hull of competing phases."]}}